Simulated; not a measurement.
{"formula": "BaPdO3", "space_group": "P6_3mc", "property": "band gap", "method": {"name": "HSE06, without phonons or spin–orbit coupling, but for the values that name the coupling", "program": "dft", "known_error": "We have no test on such crystals, and in our tests on nine compounds of Pd, Pt or Ir without moments, none an oxide, fluoride or chloride, HSE06 missed the measured gap by 0.3 eV on average, either way."}, "notes": ["If this gap lies between the filled and the empty d levels of Pd, excitations within that shell can absorb light far below it.", "HSE06's band edges were sought on its k-mesh, at points where the ground state's bands lie at or near their edges, and where its own levels pointed to a narrower gap. So a place that symmetry doesn't fix is usually taken from those bands, and is only rough.", "Coordinates of k are in the reciprocal axes of the conventional cell."], "caution": "The crystal's structure or ground state is in some doubt; see the notes after the results.", "values": {"band_gap_eV": 3.32, "gap_type": "indirect", "valence_top_at": "near k = (0.24, 0, 0)", "conduction_bottom_at": "near k = (0.5, 0, 0.38)", "least_direct_gap_eV": 3.54, "least_direct_gap_at": "M", "band_gap_with_spin_orbit_eV": 3.31}, "structure": {"cell": {"a": 5.72, "c": 5.326}, "sites": [["Ba", "2b", "1/3", "2/3", 0], ["Pd", "2a", 0, 0, 0.1528], ["O", "6c", 0.1525, 0.8475, 0.401]], "relaxed_in": "r²SCAN", "starting_structure": "a calculated one from the Open Quantum Materials Database"}, "ground_state": {"method": "r²SCAN", "program": "dft", "energy_above_hull_meV_per_atom": 16, "band_gap_eV": 1.94, "magnetic_order": "none"}, "notes_on_the_results": {"notes": ["The gap with spin–orbit coupling is HSE06's, less the 0.01 eV that the coupling takes from the gap in r²SCAN on this structure.", "The remaining notes are on the crystal's structure and ground state.", "The crystal lies 16 meV per atom above another structure of this formula, one built by analogy with a form of BaMnO₃, in space group P6_3cm."]}, "run_times": {"this_property": ["HSE06 single point with band energies (10 atoms, 80 k-points, bands at 8 k-points): 26 s on 16 vCPUs (AMD EPYC).", "r²SCAN+SOC single point with band energies (10 atoms, 80 k-points, with a search for the band edges over many further k-points): 23 s on 16 vCPUs (AMD EPYC).", "Together these used 13 vCPU-minutes.", "Of these, the runs added for a study of the band edges with spin–orbit coupling (methods run: r²SCAN+SOC) used 6.1 vCPU-minutes.", "A calculation may also rest on runs that weren't added for it."]}}